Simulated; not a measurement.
{"property": "formation energy and charge levels of a defect in a 2D semiconductor or insulator", "host": "monolayer ZrS₂ (1T)", "formula": "ZrS2", "defect": "Au on a site of S", "symbol": "Au_S", "series": ["Atoms on a site of S, in monolayer ZrS₂, with what is put in changing", "Monolayers with Au on the site of an anion, with the host changing"], "method": "Plane-wave PAW DFT in our DFT code, on a free-standing monolayer that repeats only in its plane, with no symmetry and no vibrations. r²SCAN+rVV10 made 50 rough relaxations in a cell of 36 sites at one k-point, from different sites, remade bonds, random moves and net spins, and from the lowest neutral shapes among 120 relaxations in a learned potential. The search had no starts from the learned potential PET-MAD. In 3,051 other cases its starts gave a neutral form over 0.1 eV (4% of a typical gap) below the other first starts' in 1.0%, and such a form of another defect in 2.4%. That test covered only neutral states. r²SCAN+rVV10 relaxed the lowest few at each charge in the main cell of 108 sites at Γ, and HSE06, which has no dispersion here, relaxed the lowest few of those, and each charge's shape at the next. r²SCAN+rVV10 also tried HSE06's lowest. rev-vdW-DF2 relaxed only r²SCAN+rVV10's lowest, or failing that HSE06's. Each of these three functionals has its own lattice, which is held. Forces were brought under 0.025 eV/Å. The charges from −2 to +2 were tried. The screened hybrid is a single point on HSE06's structure. It is r²SCAN with a share of exact exchange that follows the sheet's calculated screening, from 9% at short range to 100% at long range. Spin–orbit coupling is only in the values that name it, which are single points with any moment along the normal. Each listed charge's lowest state in the main cell was tested by our DFT code's search for lower electronic states. A charged cell is corrected to a lone defect by our own form of the dielectric-slab correction (after Komsa and others, Phys. Rev. X 4, 031044), with r²SCAN+rVV10's static polarisabilities and the far atoms' potentials.", "lab_check_and_known_error": "This kind missed its lab check for levels, sites and ionisation energies, and passed it for the type of doping. The levels were measured by tunnelling in Mo and W dichalcogenides on substrates, while these sheets are free, and are themselves uncertain by 0.1 to 0.35 eV. With spin–orbit shifts added, HSE06's one-electron levels missed 21 measured depths by 0.30 eV on average (14% of the gap, against a mark of 10%), mostly by being shallower, and ordered 87% of clearly different pairs rightly. Its charge transition levels missed 12 by 0.29 eV (15%), the screened hybrid's by 0.27 (14%), and both ordered only 55% rightly. HSE06 had the measured type of doping in 24 of 26 cases, and the site, shape or spin in 10 of 14, some of them measured on thicker crystals, and two hosts' ionisation energies missed by 3% on average. Before doubtful measurements were set aside those were 25 of 29, 10 of 15 and, for three hosts, 6%. No formation energy was checked against a measurement. In r²SCAN+rVV10, and mostly in Mo and W dichalcogenides, a cell about twice as large moved formation energies and levels by 0.02 eV on average (under 1% of the mean energy or gap), though a shallow carrier's can move by 0.2. In that functional VASP repeated 49 formation energies to 0.02 eV on average (0.7% of their mean size), and 99 levels to under 0.01 eV (0.3% of the gap). In 59 cases from across this kind, a search with three times the starts found an HSE06 state that was over 0.1 eV lower (4% of a typical gap) at 10 of 195 charges, by up to 0.85 eV, though at none in a Mo or W dichalcogenide.", "definitions": "A defect counts as named while its guests stay near their sites and no other atom leaves its own by most of a bond. Other defects of the same atoms, such as swaps, weren't searched in full. Charge transition levels are thermodynamic, between the lowest shapes and spins found at each charge, and include the weakly screened energy of charging a sheet in vacuum. Of the band gaps, only the screened hybrid's and G₀W₀'s have that energy too, so a level just beyond another method's edge (a negative depth) can be inside a free sheet's gap. The screened hybrid's depths can be a few tenths of an eV too large, as its gap is mostly wider than G₀W₀'s and lacks spin–orbit coupling. A substrate or a dielectric would narrow the gap, and make donors and acceptors shallower. A carrier spreads over the cell if its mean weight on the outer half of the atoms is over 60% of that on all. A charge that is only such a carrier isn't counted, and a method that doesn't hold a charge has no value for its levels. A defect that is positive at mid-gap acts as a donor, and one that is negative as an acceptor, while a neutral one may still be a deep trap. There two charges are given where a level lies within 0.1 eV, and a neutral defect's spread carrier counts as given up. The screening length is 2π times the in-plane polarisability. One-electron levels are Kohn–Sham eigenvalues above that method's valence band, aligned by the far atoms with no charge correction. They're among the ten bands on either side of the last filled one, less those that spread over the cell. Without spin or spin–orbit coupling each holds two electrons. HSE06's solid reservoirs have r²SCAN+rVV10's cells, which are scaled to its own minimum unless they hold layers, chains or molecules. In a limit that is rich in one of the host's elements, the monolayer sets the other's, and no further compound is considered. A method in which the monolayer is unstable against its elements has no such limits. Heights count from the bent sheet, and nearest atoms are in Å from the defect's middle, with z along the normal. Moments are Hirshfeld's. A small v is a vacancy.", "notes": ["At the charge +2, r²SCAN+rVV10 didn't hold a further hole at the defect.", "At the charge -1, r²SCAN+rVV10 didn't hold a further electron at the defect.", "At the charge -2, r²SCAN+rVV10 didn't hold a further electron at the defect."], "host_values": {"lattice_constants_Å": {"HSE06": [3.678], "r²SCAN+rVV10": [3.678], "rev-vdW-DF2": [3.664]}, "bonds_in_HSE06_Å": {"Zr–S": [2.56]}, "band_gap_eV": {"HSE06": 2.05, "screened hybrid": 2.86, "r²SCAN+rVV10": 1.54, "rev-vdW-DF2": 1.14, "r²SCAN+rVV10 with spin–orbit coupling": 1.49, "G₀W₀ from r²SCAN, on HSE06's structure": 2.77}, "valence_band_from_the_vacuum_eV": {"HSE06": -7.11, "screened hybrid": -7.51, "r²SCAN+rVV10": -6.8, "rev-vdW-DF2": -6.59, "r²SCAN+rVV10 with spin–orbit coupling": -6.76}, "static_screening_length_in_r²SCAN+rVV10_Å": 122.3, "carriers_trapped_by_the_perfect_sheet": {"about": "In the same cells and methods, the sheet with no defect was searched for a pair of holes or of electrons that traps itself, from joined atoms and broken bonds, and in HSE06 for a single carrier, from a few distortions. A positive depth means that they are lower trapped than in the band, and a negative one that the state is metastable. No barrier to trapping was calculated, and none of this was checked against a measurement.", "states": [{"carriers": "two holes", "structure_in_HSE06": "Of the host's atoms, these have drawn together: S–S from 3.68 to 2.08 Å. Of the host's atoms, these have drawn apart: S–Zr from 2.56 to 3.67 Å (×2). The sheet bends by 0.3 Å across the cell.", "transition": "(+2/0)", "above_the_valence_band_eV": {"HSE06": -0.04, "screened hybrid": 0.24, "r²SCAN+rVV10": -0.44}}]}, "formation_energy_eV_per_formula_unit": {"HSE06": -5.29, "r²SCAN+rVV10": -5.19, "rev-vdW-DF2": -4.7}}, "formation_energy_when_neutral_eV": {"caution": "Some of these results are doubtful; see the notes after them.", "from fcc Au and α-S": {"HSE06": 2.83, "r²SCAN+rVV10": 2.86, "rev-vdW-DF2": 2.33}, "on the two limits": "They are lower bounds, since a guest's own compounds with the host's elements may form first, which can raise them by several eV.", "Zr-rich, with Au from fcc Au": {"HSE06": 0.19, "r²SCAN+rVV10": 0.26, "rev-vdW-DF2": -0.02}, "S-rich, with Au from fcc Au": {"HSE06": 2.83, "r²SCAN+rVV10": 2.86, "rev-vdW-DF2": 2.33}, "notes_on_the_results": {"caution": ["A carrier spreads over the cell, so this value depends on the cell's size. In r²SCAN+rVV10 it moves by +0.14 eV from Γ to the zone's boundary."]}}, "charge_with_the_Fermi_level_at_mid_gap": {"HSE06": "+1", "screened hybrid": "+1", "r²SCAN+rVV10": "+1", "rev-vdW-DF2": "+1"}, "charges_stable_within_the_gap": {"HSE06": [1, 0], "screened hybrid": [1, 0]}, "charge_transition_levels": [{"transition": "(+1/0)", "caution": "Some of these results are doubtful; see the notes after them.", "from_the_vacuum_eV": {"HSE06": -5.28, "screened hybrid": -5.28, "r²SCAN+rVV10": -5.45, "rev-vdW-DF2": -5.63, "r²SCAN+rVV10 with spin–orbit coupling": -5.45}, "above_the_valence_band_eV": {"HSE06": 1.83, "screened hybrid": 2.23, "r²SCAN+rVV10": 1.35, "rev-vdW-DF2": 0.96, "r²SCAN+rVV10 with spin–orbit coupling": 1.31}, "below_the_conduction_band_eV": {"HSE06": 0.22, "screened hybrid": 0.63, "r²SCAN+rVV10": 0.18, "rev-vdW-DF2": 0.17, "r²SCAN+rVV10 with spin–orbit coupling": 0.18}, "notes_on_the_results": {"caution": ["A carrier spreads over the cell, so this is a shallow, band-like level whose depth is mostly set by the cell's size, above all in the screened hybrid. In r²SCAN+rVV10 it moves by +0.06 eV from Γ to the zone's boundary."]}}], "agreement_of_the_methods": "HSE06, r²SCAN+rVV10 and rev-vdW-DF2 agree on the sign of the formation energy from the elements, and span 0.53 eV, or 19% of the largest. HSE06, screened hybrid, r²SCAN+rVV10 and rev-vdW-DF2 agree on its charge at mid-gap. From the vacuum, the 4 functionals' (+1/0) levels span 0.35 eV, or 17% of HSE06's gap.", "states": [{"charge": 1, "method": "HSE06", "net_spin_μB": 0, "structure": "One Au lies 0.20 Å outwards from a site of S, with 3 Zr at 2.88 Å. The sheet bends by 0.2 Å across the cell.", "Bader_charges_e": ["Au -0.55"], "one_electron_levels_in_the_gap_eV": {"HSE06": [], "r²SCAN+rVV10 with spin–orbit coupling": []}, "charge_correction_eV": 0.47, "nearest_atoms": ["Au 0.00 0.00 1.45", "Zr -1.95 1.13 -0.34", "Zr 0.00 -2.24 -0.34", "Zr 1.95 1.13 -0.34", "S 1.78 -3.11 1.26", "S -1.78 -3.11 1.26", "S 3.58 0.02 1.27", "S -1.81 3.10 1.27", "S -3.59 0.02 1.27", "S 1.81 3.10 1.26", "S 0.00 2.14 -1.63", "S -1.85 -1.06 -1.63", "S 1.85 -1.06 -1.63"]}, {"charge": 0, "method": "HSE06", "net_spin_μB": 1, "structure": "One Au lies 0.21 Å outwards from a site of S, with 3 Zr at 2.88 Å. The sheet bends by 0.2 Å across the cell.", "Bader_charges_e": ["Au -0.56"], "electrons_spread_over_the_cell": 1, "one_electron_levels_in_the_gap_eV": {"HSE06": [], "r²SCAN+rVV10 with spin–orbit coupling": []}, "nearest_atoms": ["Au 0.00 0.00 1.47", "Zr -1.96 1.13 -0.31", "Zr 0.00 -2.25 -0.31", "Zr 1.95 1.13 -0.31", "S 1.78 -3.12 1.29", "S 3.59 0.02 1.29", "S -1.82 3.11 1.29", "S -1.79 -3.12 1.29", "S -3.60 0.02 1.29", "S 1.81 3.11 1.28", "S 0.00 2.13 -1.60", "S -1.85 -1.06 -1.61", "S 1.84 -1.06 -1.61"]}], "run_times": ["r²SCAN+rVV10 single point in our DFT code (36 atoms): 11 s on 4 vCPUs (AMD EPYC).", "r²SCAN+rVV10 rough relaxations of the search, up to eight in turn, in our DFT code, 12 runs (36 atoms): 41 to 822 s each on 4 vCPUs (AMD EPYC 9755).", "relaxations with a learned potential, and not DFT (36 atoms): 2 s on one shared H100.", "r²SCAN+rVV10 single point in our DFT code, 4 runs (108 atoms): 29 to 120 s each on 16 vCPUs (AMD EPYC, AMD EPYC 9755).", "r²SCAN+rVV10 relaxation in our DFT code, 5 runs (108 atoms): 100 to 306 s each on 16 vCPUs (AMD EPYC 9755, Intel Xeon 6975P-C).", "HSE06 single point in our DFT code (108 atoms): 15 s on one H200.", "HSE06 relaxation in our DFT code, 2 runs (108 atoms): 12 to 18 s each on one H100.", "HSE06 search for a lower electronic state in our DFT code, 2 runs (108 atoms): 36 to 43 s each on one H100.", "r²SCAN+rVV10 search for a lower electronic state in our DFT code, 2 runs (108 atoms): 298 to 358 s each on 16 vCPUs (AMD EPYC 9755).", "screened hybrid single point in our DFT code (108 atoms): 24 s on one H100.", "screened hybrid single point with a search for a lower electronic state in our DFT code, 2 runs (108 atoms): 37 to 128 s each on one H100.", "rev-vdW-DF2 single point in our DFT code (108 atoms): 21 s on 16 vCPUs (AMD EPYC).", "rev-vdW-DF2 relaxation with a search for a lower electronic state in our DFT code, 2 runs (108 atoms): 93 to 234 s each on 16 vCPUs (AMD EPYC 9755, Intel Xeon 6975P-C).", "r²SCAN+rVV10 spin–orbit single point in our DFT code (108 atoms): 16 s on one H200.", "r²SCAN+rVV10 spin–orbit single point with a search for a lower electronic state in our DFT code, 2 runs (108 atoms): 20 to 31 s each on one H100."]}